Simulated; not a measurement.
{"formula": "Rh3Au2Bi8", "space_group": "Cmmm", "property": "orbital make-up of the electronic states", "method": {"name": "r²SCAN+rVV10, with Löwdin's projections of the states", "program": "our DFT code", "known_error": "In our tests on 61 crystals, our DFT code and VASP agreed within 0.05 eV on a centre and 1 point on a share nine times in ten, but another choice of orbitals often changes a share by 10 to 60% of itself, and typically moves a centre by 0.1 eV, or by 0.3 for an early metal's d and 0.7 for a metal's p."}, "notes": ["Our DFT code projects the states on free atoms' orbitals, made orthogonal by Löwdin's method, and our own script averages over energy, so counts and shares are approximate.", "A shell's centre is the mean energy of the middle 80% of its filled states, over all its element's atoms, and its marks are the means around their 10% and 90% points. Its count includes its share of the bonds, so a formally empty shell has one too.", "Energies are from the Fermi level, and states are counted down to −12 eV, or −17 for Bi 6s and Bi 6p. A shell may have gaps between its marks, so its centre is a mean and needn't be a level. Weight in a distant band can pull a mark far out, and the centre too.", "Densities of states are of both spins, and are converged to about 5%, except beside narrow peaks and in dips. Those at the Fermi level are averaged over about 0.1 eV, so beside a steep edge they take in its tail.", "The rest of the states lies in shells that aren't named, such as most elements' outer s, or in no orbital, as between the atoms. Most metals' empty p shells aren't projected on, so their neighbours' counts and shares take in part of that weight.", "These states are calculated without spin–orbit coupling, which would split Au 5d and Bi 6p."], "structure": {"cell": {"a": 9.625, "b": 14.05, "c": 4.799}, "sites": [["Rh", "2a", 0, 0, 0], ["Rh", "4h", 0.2542, 0, 0.5], ["Au", "4i", 0, 0.2544, 0], ["Bi", "4j", 0, 0.1175, 0.5], ["Bi", "4j", 0, 0.3832, 0.5], ["Bi", "8p", 0.2472, 0.1162, 0]], "relaxed_in": "r²SCAN+rVV10", "starting_structure": "a calculated one from the Alexandria database"}, "values": {"filled_shells": {"Rh 4d": {"electrons_per_atom": 8.5, "centre_eV": -2.2, "lower_mark_eV": -4.0, "upper_mark_eV": -0.7}, "Au 5d": {"electrons_per_atom": 9.7, "centre_eV": -4.71, "lower_mark_eV": -5.4, "upper_mark_eV": -3.2}, "Bi 6s": {"electrons_per_atom": 1.9, "centre_eV": -10.91, "lower_mark_eV": -12.7, "upper_mark_eV": -4.2}, "Bi 6p": {"electrons_per_atom": 3.1, "centre_eV": -3.4, "lower_mark_eV": -7.0, "upper_mark_eV": -0.7}}, "states_at_the_fermi_level_per_eV_per_atom": 0.53, "mean_states_per_eV_per_atom_in_ranges_from_the_fermi_level": {"−1.5 to 0 eV": 0.67, "−0.3 to 0 eV": 0.55, "0 to 0.3 eV": 0.47, "0 to 1.5 eV": 0.38}, "shares_at_the_fermi_level_percent": {"Bi 6p": 54, "Rh 4d": 32, "Bi 6s": 6, "Au 5d": 2, "the rest": 6}, "states_at_the_fermi_level_per_eV_per_atom_of_its_element": {"Rh 4d": 0.74, "Au 5d": 0.07, "Bi 6s": 0.049, "Bi 6p": 0.47}}, "ground_state": {"method": "r²SCAN+rVV10", "program": "our DFT code", "energy_above_hull_meV_per_atom": 141, "magnetic_order": "none"}, "notes_on_the_results": {"notes": ["Within 1.5 eV of the Fermi level the density of states, per eV and atom and averaged over about 0.1 eV, is highest (1.08) at the lower end of that range. Within 1.5 eV of the Fermi level it is lowest (0.31) at +1.00 eV."]}, "run_times": {"this_property": ["Our DFT code, r²SCAN+rVV10 single point with density of states (13 atoms, 200 k-points, 1,134-point k-mesh for the density of states): 86 s on 16 vCPUs (Intel Xeon)."]}}